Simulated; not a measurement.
{"film": "CoSi", "face": "CoSi(100)", "precursor": "Co(acac)3", "co_reactants": ["SiH3CH3"], "abbreviations": {"Hacac": "acetylacetone (enol), C5H8O2", "acac": "acetylacetonate, C5H7O2"}, "about": "A calculated cycle of thermal atomic layer deposition (ALD), in growth on one face of the film itself, so it says nothing of nucleation on another material. Its values are calculated, and use a measurement only where they say so. The precursor and the process may never have been tried, and volatility wasn't calculated. * marks an adsorbed species, (g) a gas and (s) a solid. Formulas show which atoms are joined, and no multiple bonds.", "caveat": "In rev-vdW-DF2's tests of this slab with Cl, CO and an adatom, a finer k-mesh than the energies' moved an energy of adsorption by up to 0.008 eV (0.5%), a wider cell (where the site was the same) by 0.005 eV (0.3%), and more held layers by 0.01 eV (0.7%), where the percentages are of those energies' mean size. The clean slab has no moment in rev-vdW-DF2, but r²SCAN+rVV10 has a magnetic state that is 20 meV an atom lower, which isn't used.", "series": ["Thermal ALD on CoSi(100) with SiH3CH3, in which the metal's precursor changes", "Thermal ALD on CoSi(100) from Co(acac)3, in which the co-reactant changes", "Thermal ALD from Co(acac)3 and SiH3CH3, in which the film or its face changes"], "conditions": "Co(acac)3 at 10 Pa for 2 s, then SiH3CH3 at 100 Pa for 10 s, each followed by 5 s in vacuum.", "method": {"slab": "The slab was cut from the crystal at rev-vdW-DF2's lattice (a = 4.419 Å), and is 7.5 Å thick, with its lowest 50% of atoms held and Co and Si outermost. In rev-vdW-DF2 it had the lowest surface energy, by only 1 to 3%, of 29 endings of 6 low-index faces that aren't polar, each in its smallest cell, at chemical potentials midway between those of the film's equilibria with its two neighbouring solids.", "dft": "Plane-wave PAW DFT in our DFT code. Each adsorbed fragment and each step was calculated alone on a slab about 11 to 14 Å wide. Learned potentials proposed poses and paths, and rev-vdW-DF2 gave the structures and the adsorbates' harmonic vibrations. r²SCAN+rVV10, optB88-vdW and RPBE are single points on those. optB88-vdW is close kin to rev-vdW-DF2, so their agreement shows little. RPBE has no dispersion, and can leave a molecule unbound on those structures, which acts as a false barrier to its landing, so its kinetics means little for bulky precursors. r²SCAN+rVV10 would make this slab a magnet, so for states with a moment it ran without spin, and rev-vdW-DF2's change with spin was added. ", "network": "The steps were listed by rule: the loss of each ligand, the scissions of small fragments, chosen transfers of H and of ligands, and the ways to volatile products. A step outside that list may be faster. A metal complex or silane that any of our cycles doses is taken only in the pose in which it lands, even where a step makes it on the face. Some have a form that is lower by 0.2 to about 2 eV, so such a step can be far too slow. A larger ligand breaks down only by the one or two routes that a rough search with the learned potential PET-MAD found easiest, and takes H in one order. That choice matters: for one Ru precursor, adding other cycles' carbon fragments cut the growth 7 to 600 times, and the precursor's own deposition thousands of times.", "rates": "Harmonic transition-state theory, on the adsorbates' own modes less a saddle's lowest, with those under 50 cm⁻¹ raised to that, and ideal gases with their full entropy. There's no tunnelling, and equivalent paths count once. Diffusion and a molecule's landing in its adsorbed state are assumed to have no barrier. An atom joins or leaves a solid, with no barrier, as a bare adatom. On a flat face a lone one usually lies well above the solid, so the last ligand may leave more easily at a real step or island. A metal atom can also do so with one of the face's O, as at a kink, and in a further run with one halogen. Either can give etching, which may or may not be real. Where DFT's layers of a compound film's own elements, or of Al or Zn, gather into islands, atoms also pass straight between those and the solids, which can speed etching as well as growth, though a step's values are a lone adatom's. Other atoms first have to leave theirs.", "simulation": "Our own mean-field rate equations, with 15 sites a nm² and nothing fitted to measurements, ran from the clean face for up to 100 cycles. Residues can go on building up for thousands, so even a growth that isn't marked as still changing may later fall, or stop. By-products never return, one with a metal, Si or B but no C or H leaves no faster than its vapour pressure in that functional allows (where it isn't also a reactant, and the calculated solids and 100 Pa of O2 can make it up; RPBE's is often many powers of ten above the others', and can give false etching), and the face keeps its structure. In a cycle, residues stay on top and block the face, and a solid that their chemical potentials favour is only noted. The precursor was also run by itself, on the steps that all its cycles on this face share, and once more with its metal's carbides, nitrides, oxides and phosphides free to grow and one atomic layer of the film within reach. Any carbon of its own can also become graphite, with no barrier, in a third such run, and in no other. In those three its own O, and its N except on a nitride, are crowded as its other fragments are. No other solid has a surface of its own, so the model can miss the growth of an oxide that ends a real window. The cycles ended sooner only where they repeated exactly, or were very slow to integrate. Any others are marked as still changing if their deposit varied by over 5% plus 0.005 atoms a nm² in the last 30, unless they swing. A swing's mean can depend on the time steps. The metal and each calculated compound of the film's two elements can grow, with no barrier to nucleation or to mixing, though a bare metal atom reaches a compound only through its pure solid, and one atomic layer of the earlier film can react in each cycle, or in the whole of a reactant's run by itself. Many windows rest on that depth. Si or B that nothing takes up stays adsorbed, so its dose limits itself by assumption. Bare foreign adatoms that are under 1e-20 a site name no solid, unless the face also holds islands of them, or bare carbon chains.", "crowding": "A fragment's binding weakens as in DFT's layers of it, or of one with the same two or more atoms other than H, and steeply beyond the densest, which a small cell can make too sharp for a large ligand. Any other, and NH3, is raised by the layer's spreading pressure times its van der Waals footprint, and if it's volatile by at most its binding. Any attraction in DFT's layers is left out, unless single atoms gather into islands. A gas with a calculated vapour pressure counts as volatile above 1e-4 Pa, a sharp switch that can itself start or stop the growth. Only this cycle's own layers lend their curves, so another cycle on this face may crowd the same fragment differently. A molecule that may lie on top of the layer takes almost no room, so one that evaporates slowly can pile up past a layer. A metal complex's saddle is raised as its reactants are, and any other by the mean of its two sides. There are no hydrogen bonds between unlike species, so NH3 and H2O are hindered too much. In 5678 of our rev-vdW-DF2 calculations of a fragment or a saddle in a layer of another, made after this rule was chosen, the mean rise was 0.52 eV, and 0.80 eV by this rule, whose mean error was 0.50 eV (77% of the rises' mean size). 40% of those layers were of O, CO, Cl or F, and 75% on pure metals. A full layer can jam, since a step's products need their whole size in it, which can give a false lack of growth. Growth can be very sensitive to those sizes: making one residue 7% smaller cut one cycle's a hundredfold, and giving fragments that differ only in H their own sizes, in place of one, moved some onsets by over 200 K, in several functionals alike. The model also assumes that H crowds only H, that bare metal atoms crowd only each other, that a co-reactant's own O, N, halogen, Si, B, Al or Zn species crowd only each other (but for O beside a halide or oxide precursor), and that all the rest crowd each other. In DFT's layers those groups do crowd each other. The assumption stands in for a real layer's defects and for reactions on top of it, so the groups' amounts can add up to more than a real face holds. One further run has a single group. Where a layer was calculated in two cells, and its lone fragment binds more strongly in the wider one than in the narrower, that gain is left out, as is any smaller repulsion."}, "checks_against_measurements": ["This model missed our pass mark against published processes (70% of each outcome right, and temperatures within 50 K, better than guessing their median and 75% in order). So did an earlier version, whose cases guided its changes. It ran at its own doses, on flat faces, and is fitted to no case, but wasn't built blind to any. Growth counted, self-limited or not, at any temperature that the paper tried, unless one foreign solid stayed favoured. The figures are rev-vdW-DF2's. Its new cases are too few for a pass. Of 6 processes that grew the metal, it grew it in 3, but all of those are just old cases with one more dose. In 6 that grew an oxide or a nitride, it grew no metal, but nothing else either. For 7 precursors, its temperatures of decomposition were a mean 219 K from the published ones (42% of the absolute temperature; +162 K with its sign), or 120 K (23%; +40 K) if their carbon can become graphite, against 85 K for guessing their median. Many of the published ones are only upper bounds, and one is disputed. On the old cases, which are no test of the changes, it grew the metal in 19 of the 24 that did (RPBE in 4, and rev-vdW-DF2 in 2 if every adsorbate crowds every other), and wrongly in 3 of the 11 that didn't. It was off by 78 K (16%; +58 K) in 18 lowest reported temperatures of growth, against 47 K for guessing, and by 267 K (50%; +255 K) in 8 of decomposition, or 126 K (24%; +37 K) with graphite, against 86 K. Temperatures outside 50 to 650 °C count as those ends, and without graphite 9 of the 15 precursors didn't decompose below 650 °C. Most of the processes that grew the metal burn the ligands of Ru, Rh or Ir, and none confirms the model's growth from a chloride, or of a silicide or an aluminide.", "Against the tabulated enthalpies of 26 whole reactions of 12 precursors (halides, carbonyls and RuO₄), for each molecule of precursor, the mean absolute error was 1.57 eV (47% of the mean size) in rev-vdW-DF2, 1.59 (47%) in r²SCAN+rVV10, 1.94 (57%) in optB88-vdW and 1.76 (52%) in RPBE. Every one was too far uphill in every method, so the methods' spread doesn't show this error. VASP repeated three of them in all but RPBE, and was a further 0.05 to 0.36 eV uphill (2% to 13% of the error). In rev-vdW-DF2, 93 differences between them of over 0.3 eV (5.1 on average) were 15% off, and 95% had the right sign. So rev-vdW-DF2 missed our pass mark (0.5 eV and 15%). For 3 that burn two precursors' ligands, the mean absolute error was 5.53 eV (8.9% of the mean size) in rev-vdW-DF2, 4.46 (7.1%) in r²SCAN+rVV10, 5.67 (9.1%) in optB88-vdW and 4.88 (7.8%) in RPBE. So rev-vdW-DF2 missed our pass mark (the same).", "Against 15 barriers of small molecules on Ru, Rh, Ir and NiAl, derived from measurements (three are those of functionals that match molecular beams, one of them RPBE), the mean absolute error was 0.41 eV (46% of the mean size) in rev-vdW-DF2, 0.50 (55%) in r²SCAN+rVV10, 0.35 (39%) in optB88-vdW and 0.16 (18%) in RPBE. On average rev-vdW-DF2 put the 7 from the gas 0.56 eV (77%) too low, the 5 splittings on the surface 0.29 eV (31%) too low and the 3 recombinations 0.28 eV (22%) too high. In rev-vdW-DF2, 29 differences between them of over 0.2 eV (0.87 on average) were 58% off, and 86% had the right sign. So rev-vdW-DF2 missed our pass mark (0.2 eV and 25%, with differences under 50% off and 85% right in sign). RPBE met it. Trends between faces are barely tested. No measured case had a halogen, a precursor or a large ligand, or was on Mo or a silicide.", "Against 9 binding energies of H, O and small molecules on Ru, Rh and Ir, derived from measurements, the mean absolute error was 0.33 eV (29% of the mean size) in rev-vdW-DF2, 0.49 (43%) in r²SCAN+rVV10, 0.33 (29%) in optB88-vdW and 0.29 (25%) in RPBE. In rev-vdW-DF2, all of them were too strong. RPBE's error is mostly that of NH₃ and two alkanes, which it binds too weakly or not at all. In rev-vdW-DF2, 7 differences between them of over 0.2 eV (0.61 on average) were 25% off, and 100% had the right sign. So rev-vdW-DF2 missed our pass mark (0.2 eV and 25%, with differences under 50% off and 85% right in sign). Trends between faces are barely tested. No measured case had a halogen, a precursor or a large ligand, or was on Mo or a compound."], "this_network": {"fragments": 70, "steps": {"with a saddle": 103, "with no saddle on their lowest proposed path": 1}, "layers": 15}, "how_steps_are_given": "Each functional's list is the reaction energy and the barrier (electronic, in eV), and log10 of the rate constant per second at 200, 300 and 400 °C. All are for the bare face, and count from reactants that lie apart, so crowding changes them. A rate is the constant times each reactant's coverage, and a landing's is for one site at its dose's pressure. The bonds and the prefactor are rev-vdW-DF2's, and the prefactor goes with the electronic barrier at 300 °C. The lists of fastest steps rank only scissions, chosen transfers and desorption, and not additions or most other reverse steps, which may be faster.", "cycle": {"simulation": "rev-vdW-DF2's at 400 °C", "outcome": "no growth of CoSi, with solid C favoured", "route": "A closed route for one unit of film, which doesn't run at any useful rate. It's pieced together from the commonest steps in any of that simulation's cycles, with a preference for taking up a co-reactant and for ordinary by-products.", "net": {"reaction": "Co(acac)3(g) + SiH3CH3(g) → CoSi(s) + 13/5 CH2CCHCCH(g) + 3 CO2(g) + 83/10 H2(g)", "electronic energy, and free energy at 200, 300 and 400 °C with each gas at 1 bar, in eV": {"rev-vdW-DF2": [12.69, 2.69, 0.99, -0.72], "r²SCAN+rVV10": [14.7, 4.7, 3.0, 1.29], "optB88-vdW": [12.92, 2.92, -0.49], "RPBE": [10.57, 0.56, -1.14, -2.85]}, "by_other_methods": {"about": "Enthalpy at 298 K, partly from measurement. The gases and the solid's free atoms are in each method, in Gaussians, with rev-vdW-DF2's vibrations. The atoms condense by their elements' measured enthalpies of sublimation (CRC Handbook, 2000), and a compound forms from its elements in rev-vdW-DF2. It has no spin–orbit coupling, whose lowering of a heavy atom would put deposition further downhill. No rate or simulation uses it. Against the tabulated enthalpies of 12 reductions of gaseous halides and oxides by H₂, the mean absolute error was 0.46 eV (20% of the mean size) in ωB97M-V, 0.55 (23%) in ωB97M(2) and 0.35 (15%) in CCSD(T). So ωB97M-V missed our pass mark (0.5 eV and 15%). On the 26 reactions by which the slabs' methods were checked, the mean absolute error was 0.72 eV (21% of the mean size) in ωB97M-V, 0.85 (25%) in ωB97M(2) and 0.32 (9.4%) in CCSD(T). On the 3 that burn ligands, the mean absolute error was 1.68 eV (2.7% of the mean size) in ωB97M-V, 1.68 (2.7%) in ωB97M(2) and 0.32 (2.1%) in CCSD(T) (on the 1 that gave a value). No scored case had Rh or Ir. The double hybrid ωB97M(2) can break down on Ni and Co complexes: it gives 4.0 eV for Ni(CO)4 → Ni + 4 CO, over twice CCSD(T)'s 1.9. No scored case had Co.", "enthalpy_at_25_°C_eV": {"ωB97M-V": 11.11, "ωB97M(2)": 11.82}}}, "doses": [{"dose": "Co(acac)3", "sum": "Co(acac)3(g) + Si* → CoSi(s) + 8/5 CH2CCHCCH* + 3 CO2(g) + 73/10 H2(g) + 2 C2*", "steps": [{"step": "Co(acac)3(g) → Co(acac)3*", "rev-vdW-DF2": [-2.16, 0.0, 3.6, 3.6, 3.6], "r²SCAN+rVV10": [-2.54, 0.0, 3.6, 3.6, 3.6], "optB88-vdW": [-2.31, 0.0, 3.6, 3.6, 3.6], "RPBE": [0.79, 0.79, -13.1, -11.6, -10.5]}, {"step": "Co(acac)3* → Co(acac)2* + acac*", "note": "Its lowest proposed path only rose, with no saddle, so the barrier is a lower bound for that path.", "rev-vdW-DF2": [-1.73, 0.87, 4.6, 6.2, 7.3], "r²SCAN+rVV10": [-1.53, 1.0, 3.2, 4.8], "optB88-vdW": [-1.61, 0.84, 5.0, 6.5, 7.6], "RPBE": [-1.17, 0.48, 8.8, 9.6, 10.3], "log10_prefactor": 13.9}, {"step": "Co(acac)2* → Co(acac)* + acac*", "note": "Its top is the highest of several saddles.", "rev-vdW-DF2": [-0.65, 6.2, 7.6, 8.6], "r²SCAN+rVV10": [-0.54, 4.1, 5.8, 7.1], "optB88-vdW": [-0.44, 0.79, 6.0, 7.4, 8.4], "RPBE": [-0.45, 0.57, 8.4, 9.4, 10.1], "bonds_at_the_saddle": "Co–O 1.94 Å", "log10_prefactor": 14.4}, {"step": "Co(acac)* → Co(CH3C(O)CHC(CH2)O)* + H*", "rev-vdW-DF2": [0.19, 0.84, 4.6, 6.0, 7.0], "r²SCAN+rVV10": [0.05, 5.4, 6.7, 7.5], "optB88-vdW": [0.21, 0.94, 3.5, 5.1, 6.2], "RPBE": [0.17, 0.91, 3.9, 5.4, 6.5], "bonds_at_the_saddle": "C–H 1.56 Å", "log10_prefactor": 13.4}, {"step": "Co(CH3C(O)CHC(CH2)O)* → Co* + CH3C(O)CHC(CH2)O*", "note": "Its top is the highest of several saddles.", "rev-vdW-DF2": [0.41, 1.26, 0.2, 2.5, 4.1], "r²SCAN+rVV10": [0.66, -1.8, 0.9, 2.8], "optB88-vdW": [0.38, 1.21, 0.7, 2.9, 4.5], "RPBE": [0.42, 1.16, 1.2, 3.4, 4.9], "bonds_at_the_saddle": "Co–O 2.04 Å", "log10_prefactor": 13.6}, {"step": "acac* → CH3C(O)CHC(CH2)O* + H*", "times": "2", "rev-vdW-DF2": [0.12, 0.68, 6.4, 7.5, 8.3], "r²SCAN+rVV10": [0.13, 0.69, 6.2, 7.4, 8.2], "optB88-vdW": [0.09, 0.71, 6.0, 7.2, 8.0], "RPBE": [0.13, 0.69, 6.3, 7.4, 8.2], "bonds_at_the_saddle": "C–H 1.59 Å", "log10_prefactor": 13.5}, {"step": "CH3C(O)CHC(CH2)O* → CH3CCHC(CH2)O* + O*", "times": "3", "rev-vdW-DF2": [0.04, 1.34, -0.7, 1.7, 3.4], "r²SCAN+rVV10": [0.09, 1.43, -1.6, 0.9, 2.7], "optB88-vdW": [0.05, 1.38, -1.1, 1.3, 3.1], "RPBE": [0.27, 1.45, -1.9, 0.7, 2.5], "bonds_at_the_saddle": "C–O 1.98 Å", "log10_prefactor": 13.5}, {"step": "CH3CCHC(CH2)O* → CH3CCHCCH2* + O*", "times": "3", "rev-vdW-DF2": [-0.41, 0.87, 3.6, 5.2, 6.3], "r²SCAN+rVV10": [-0.64, 0.83, 4.1, 5.6, 6.6], "optB88-vdW": [-0.36, 0.91, 3.2, 4.9, 6.0], "RPBE": [-0.29, 1.15, 0.6, 2.7, 4.2], "bonds_at_the_saddle": "C–O 1.98 Å", "log10_prefactor": 12.9}, {"step": "CH3CCHCCH2* → CH3CCHCCH* + H*", "times": "3", "rev-vdW-DF2": [-0.08, 0.29, 10.8, 11.2, 11.5], "r²SCAN+rVV10": [-0.09, 0.31, 10.7, 11.1, 11.4], "optB88-vdW": [-0.06, 0.34, 10.4, 10.9, 11.2], "RPBE": [-0.07, 0.31, 10.7, 11.1, 11.4], "bonds_at_the_saddle": "C–H 1.61 Å", "log10_prefactor": 13.8}, {"step": "CH3CCHCCH* → CH2CCHCCH* + H*", "times": "3", "rev-vdW-DF2": [0.55, 0.9, 4.4, 5.9, 6.9], "r²SCAN+rVV10": [0.58, 0.93, 4.1, 5.6, 6.7], "optB88-vdW": [0.54, 0.93, 4.1, 5.7, 6.8], "RPBE": [0.65, 1.03, 3.1, 4.8, 6.0], "bonds_at_the_saddle": "C–H 1.84 Å", "log10_prefactor": 13.8}, {"step": "CH2CCHCCH* → CH2CCHC* + CH*", "times": "7/5", "rev-vdW-DF2": [0.71, 1.63, -3.7, -0.7, 1.4], "r²SCAN+rVV10": [0.66, 1.76, -5.0, -1.9, 0.4], "optB88-vdW": [0.7, 1.63, -3.7, -0.7, 1.4], "RPBE": [0.8, 1.75, -5.0, -1.8, 0.4], "bonds_at_the_saddle": "C–C 2.13 Å", "log10_prefactor": 13.6}, {"step": "CH2CCHC* → CH2CCC* + H*", "times": "7/5", "rev-vdW-DF2": [0.64, 1.16, 2.1, 4.0, 5.4], "r²SCAN+rVV10": [0.57, 1.14, 2.4, 4.3, 5.6], "optB88-vdW": [0.7, 1.24, 1.3, 3.4, 4.9], "RPBE": [0.78, 1.36, 0.0, 2.3, 4.0], "bonds_at_the_saddle": "C–H 1.81 Å", "log10_prefactor": 14.3}, {"step": "CH2CCC* → CH2C* + C2*", "times": "7/5", "rev-vdW-DF2": [0.65, 1.21, 0.8, 3.0, 4.5], "r²SCAN+rVV10": [0.55, 1.18, 1.1, 3.2, 4.7], "optB88-vdW": [0.63, 1.23, 0.6, 2.8, 4.4], "RPBE": [0.63, 1.29, 0.0, 2.3, 3.9], "bonds_at_the_saddle": "C–C 2.05 Å", "log10_prefactor": 13.6}, {"step": "CH2C* → CHC* + H*", "times": "7/5", "rev-vdW-DF2": [0.65, 0.84, 5.5, 6.8, 7.7], "r²SCAN+rVV10": [0.64, 0.85, 5.3, 6.6, 7.6], "optB88-vdW": [0.62, 0.92, 4.5, 6.0, 7.1], "RPBE": [0.52, 1.0, 3.7, 5.4, 6.5], "bonds_at_the_saddle": "C–H 1.78 Å", "log10_prefactor": 14.1}, {"step": "CHC* → C2* + H*", "times": "7/5", "rev-vdW-DF2": [0.45, 0.83, 5.3, 6.6, 7.5], "r²SCAN+rVV10": [0.34, 0.72, 6.4, 7.6, 8.4], "optB88-vdW": [0.58, 1.0, 3.5, 5.1, 6.3], "RPBE": [0.64, 1.08, 2.6, 4.4, 5.7], "bonds_at_the_saddle": "C–H 1.66 Å", "log10_prefactor": 13.9}, {"step": "C2* → 2 C*", "times": "4/5", "rev-vdW-DF2": [1.18, 2.15, -9.6, -5.6, -2.9], "r²SCAN+rVV10": [1.43, 2.37, -11.9, -7.6, -4.5], "optB88-vdW": [1.04, 2.1, -9.0, -5.2, -2.5], "RPBE": [1.65, 2.48, -13.2, -8.6, -5.4], "bonds_at_the_saddle": "C–C 2.12 Å", "log10_prefactor": 13.3}, {"step": "CH* + O* → HCO*", "times": "7/5", "rev-vdW-DF2": [0.41, 1.23, 0.2, 2.5, 4.1], "r²SCAN+rVV10": [0.56, 1.32, -0.8, 1.6, 3.3], "optB88-vdW": [0.47, 1.32, -0.8, 1.6, 3.3], "RPBE": [0.11, 1.05, 2.1, 4.0, 5.4], "bonds_at_the_saddle": "C–O 1.89 Å", "log10_prefactor": 13.3}, {"step": "HCO* → CO* + H*", "times": "7/5", "rev-vdW-DF2": [-0.78, 0.49, 8.7, 9.6, 10.2], "r²SCAN+rVV10": [-0.82, 0.61, 7.5, 8.6, 9.4], "optB88-vdW": [0.47, 9.0, 9.8, 10.4], "RPBE": [-0.9, 0.36, 10.1, 10.7, 11.2], "bonds_at_the_saddle": "C–H 1.13 Å", "log10_prefactor": 13.9}, {"step": "C* + O* → CO*", "times": "8/5", "rev-vdW-DF2": [-1.45, 1.29, -0.3, 2.1, 3.7], "r²SCAN+rVV10": [-1.52, 1.33, -0.7, 1.8, 3.5], "optB88-vdW": [-1.36, 1.43, -1.8, 0.9, 2.7], "RPBE": [-2.04, 0.99, 2.9, 4.7, 6.0], "bonds_at_the_saddle": "C–O 1.86 Å", "log10_prefactor": 13.4}, {"step": "CO* + O* → CO2*", "times": "3", "rev-vdW-DF2": [1.19, 1.52, -3.0, -0.2, 1.8], "r²SCAN+rVV10": [1.27, 1.61, -4.0, -1.0, 1.1], "optB88-vdW": [1.26, 1.53, -3.2, -0.3, 1.7], "RPBE": [1.09, 1.42, -1.9, 0.7, 2.5], "bonds_at_the_saddle": "O–C 1.83 Å", "log10_prefactor": 13.2}, {"step": "CO2* → CO2(g)", "times": "3", "rev-vdW-DF2": [0.58, 0.58, 10.1, 11.1, 11.8], "r²SCAN+rVV10": [0.7, 0.7, 8.7, 10.0, 10.8], "optB88-vdW": [0.6, 0.6, 9.8, 10.9, 11.6], "RPBE": [-0.02, 0.0, 13.0, 13.1, 13.1], "log10_prefactor": 16.1}, {"step": "2 H* → H2*", "times": "73/10", "rev-vdW-DF2": [-0.21, 0.22, 11.6, 12.0, 12.3], "r²SCAN+rVV10": [-0.26, 0.16, 12.2, 12.5, 12.7], "optB88-vdW": [-0.2, 0.26, 11.1, 11.6, 11.9], "RPBE": [-0.21, 0.26, 11.1, 11.6, 11.9], "bonds_at_the_saddle": "H–H 1.97 Å", "log10_prefactor": 13.9}, {"step": "H2* → H2(g)", "times": "73/10", "rev-vdW-DF2": [0.66, 0.66, 8.5, 9.6, 10.3], "r²SCAN+rVV10": [0.83, 0.83, 6.6, 8.0, 9.0], "optB88-vdW": [0.59, 0.59, 9.2, 10.2, 10.8], "RPBE": [0.44, 0.44, 10.8, 11.5, 11.9], "log10_prefactor": 15.3}, {"step": "Co* → Co(s)", "note": "r²SCAN+rVV10's energy is left out, since the adatom's borrowed change with spin wouldn't cancel against the solid's own. That functional's simulation still uses it.", "reaction_energy_eV": {"rev-vdW-DF2": -1.12, "optB88-vdW": -1.08, "RPBE": -0.96}}, {"step": "2 Co(s) + Si* → Co2Si(s)", "times": "1/2", "reaction_energy_eV": {"rev-vdW-DF2": -1.24, "optB88-vdW": -1.15, "RPBE": -1.14}}, {"step": "Co2Si(s) + Si* → 2 CoSi(s)", "times": "1/2", "reaction_energy_eV": {"rev-vdW-DF2": -0.94, "r²SCAN+rVV10": -0.9, "optB88-vdW": -0.84, "RPBE": -0.96}}]}, {"dose": "SiH3CH3", "sum": "8/5 CH2CCHCCH* + SiH3CH3(g) + 2 C2* → 13/5 CH2CCHCCH(g) + H2(g) + Si*", "steps": [{"step": "SiH3CH3(g) → SiH3CH3*", "rev-vdW-DF2": [0.0, 5.1, 5.0, 5.0], "r²SCAN+rVV10": [-1.47, 0.0, 5.1, 5.0, 5.0], "optB88-vdW": [-1.11, 0.0, 5.1, 5.0, 5.0], "RPBE": [-0.52, 0.0, 5.1, 5.0, 5.0]}, {"step": "SiH3CH3* → SiH2CH3* + H*, with no saddle by assumption", "note": "Many starts of SiH3CH3* fell apart as they relaxed on the learned potential PET-MAD, so the simulation lets it split and rejoin with no saddle, beside any path that has one. DFT didn't test that.", "reaction_energy_eV": {"rev-vdW-DF2": -0.27, "r²SCAN+rVV10": -0.32, "optB88-vdW": -0.18, "RPBE": -0.16}}, {"step": "SiH2CH3* → SiHCH3* + H*", "rev-vdW-DF2": [-0.05, 0.13, 12.2, 12.4, 12.5], "r²SCAN+rVV10": [-0.12, 0.08, 12.7, 12.8, 12.8], "optB88-vdW": [0.0, 0.18, 11.7, 11.9, 12.1], "RPBE": [-0.06, 0.09, 12.6, 12.7, 12.8], "bonds_at_the_saddle": "Si–H 2.21 Å", "log10_prefactor": 13.5}, {"step": "SiHCH3* → SiCH3* + H*", "rev-vdW-DF2": [0.29, 0.29, 10.3, 10.9, 11.4], "r²SCAN+rVV10": [0.37, 0.37, 9.5, 10.2, 10.8], "optB88-vdW": [0.29, 0.29, 10.4, 11.0, 11.4], "RPBE": [0.28, 0.28, 10.5, 11.1, 11.5], "bonds_at_the_saddle": "Si–H 2.55 Å", "log10_prefactor": 13.5}, {"step": "SiCH3* → CH3* + Si*", "rev-vdW-DF2": [0.19, 0.9, 3.4, 5.0, 6.1], "r²SCAN+rVV10": [0.23, 1.08, 1.5, 3.4, 4.8], "optB88-vdW": [0.2, 0.88, 3.6, 5.2, 6.3], "RPBE": [0.33, 1.01, 2.2, 4.1, 5.3], "bonds_at_the_saddle": "C–Si 2.40 Å", "log10_prefactor": 13.0}, {"step": "CH3* → CH2* + H*", "rev-vdW-DF2": [0.46, 0.5, 8.5, 9.3, 9.9], "r²SCAN+rVV10": [0.53, 0.57, 7.9, 8.8, 9.4], "optB88-vdW": [0.46, 0.53, 8.2, 9.1, 9.7], "RPBE": [0.51, 0.57, 7.9, 8.8, 9.4], "bonds_at_the_saddle": "C–H 1.79 Å", "log10_prefactor": 13.8}, {"step": "CH2* → CH* + H*", "rev-vdW-DF2": [0.2, 0.61, 7.7, 8.6, 9.3], "r²SCAN+rVV10": [0.07, 0.6, 7.8, 8.7, 9.4], "optB88-vdW": [0.24, 0.69, 6.8, 7.9, 8.7], "RPBE": [0.38, 0.79, 5.8, 7.1, 8.0], "bonds_at_the_saddle": "C–H 1.73 Å", "log10_prefactor": 14.0}, {"step": "C2* + H* → CHC*", "rev-vdW-DF2": [-0.45, 0.38, 9.4, 10.1, 10.6], "r²SCAN+rVV10": [-0.34, 0.38, 9.4, 10.1, 10.6], "optB88-vdW": [-0.58, 0.42, 9.0, 9.8, 10.3], "RPBE": [-0.64, 0.43, 8.8, 9.6, 10.2], "bonds_at_the_saddle": "C–H 1.66 Å", "log10_prefactor": 13.4}, {"step": "CHC* + H* → CH2C*", "rev-vdW-DF2": [-0.65, 0.19, 10.5, 10.8, 11.0], "r²SCAN+rVV10": [-0.64, 0.22, 10.1, 10.5, 10.8], "optB88-vdW": [-0.62, 0.3, 9.2, 9.8, 10.2], "RPBE": [-0.52, 0.48, 7.3, 8.2, 8.8], "bonds_at_the_saddle": "C–H 1.78 Å", "log10_prefactor": 12.4}, {"step": "CH2C* + C2* → CH2CCC*", "rev-vdW-DF2": [-0.65, 0.56, 7.3, 8.3, 9.0], "r²SCAN+rVV10": [-0.55, 0.63, 6.5, 7.7, 8.5], "optB88-vdW": [-0.63, 0.59, 6.9, 8.0, 8.8], "RPBE": [-0.63, 0.66, 6.2, 7.4, 8.2], "bonds_at_the_saddle": "C–C 2.05 Å", "log10_prefactor": 13.2}, {"step": "CH2CCC* + H* → CH2CCHC*", "rev-vdW-DF2": [-0.64, 0.53, 7.6, 8.6, 9.3], "r²SCAN+rVV10": [-0.57, 0.56, 7.2, 8.2, 9.0], "optB88-vdW": [-0.7, 0.53, 7.5, 8.5, 9.2], "RPBE": [-0.78, 0.58, 7.0, 8.1, 8.8], "bonds_at_the_saddle": "C–H 1.81 Å", "log10_prefactor": 13.2}, {"step": "CH2CCHC* + CH* → CH2CCHCCH*", "rev-vdW-DF2": [-0.71, 0.91, 3.3, 5.0, 6.2], "r²SCAN+rVV10": [-0.66, 1.1, 1.3, 3.3, 4.8], "optB88-vdW": [-0.7, 0.93, 3.1, 4.8, 6.0], "RPBE": [-0.8, 0.95, 2.8, 4.6, 5.8], "bonds_at_the_saddle": "C–C 2.13 Å", "log10_prefactor": 13.0}, {"step": "CH2CCHCCH* → CH2CCHCCH(g)", "times": "13/5", "rev-vdW-DF2": [4.0, 4.0, -21.5, -14.2, -9.1], "r²SCAN+rVV10": [4.45, 4.45, -26.3, -18.1, -12.4], "optB88-vdW": [3.79, 3.79, -19.3, -12.4, -7.5], "RPBE": [2.58, 2.58, -6.4, -1.7, 1.5], "log10_prefactor": 21.0}, {"step": "2 H* → H2*", "values": "as above"}, {"step": "H2* → H2(g)", "values": "as above"}]}]}, "competing_reactions": {"fastest_steps_of_each_reactant_and_ligand": {"Co(acac)3*": [{"step": "Co(acac)3* → Co(CH3C(O)CHC(CH2)O)(acac)2* + H*", "rev-vdW-DF2": [0.73, 5.4, 6.5, 7.3], "r²SCAN+rVV10": [-1.03, 0.72, 5.5, 6.6, 7.4], "optB88-vdW": [-1.14, 0.82, 4.4, 5.7, 6.6], "RPBE": [-0.15, 1.01, 2.4, 4.1, 5.2], "bonds_at_the_saddle": "C–H 1.65 Å", "log10_prefactor": 12.9}, {"step": "Co(acac)3* → Co(acac)2* + acac*", "values": "as above"}, {"step": "Co(acac)3* + H* → Co(acac)2* + Hacac*", "note": "Its top is the highest of several saddles.", "rev-vdW-DF2": [0.96, 3.6, 5.3, 6.5], "r²SCAN+rVV10": [-1.13, 1.09, 2.2, 4.1, 5.5], "optB88-vdW": [-1.31, 1.02, 2.9, 4.8, 6.0], "RPBE": [-0.98, 1.01, 3.0, 4.8, 6.1], "bonds_at_the_saddle": "Co–O 1.96 Å, O–H 1.29 Å", "log10_prefactor": 13.7}, {"step": "Co(acac)3* → Co(acac)3(g)", "rev-vdW-DF2": [2.16, 2.16, -1.8, 2.3, 5.1], "r²SCAN+rVV10": [2.54, 2.54, -5.9, -1.1, 2.2], "optB88-vdW": [2.31, 2.31, -3.4, 0.9, 3.9], "RPBE": [-0.79, 0.0, 13.0, 13.1, 13.1], "log10_prefactor": 21.3}], "SiH3CH3*": [{"step": "SiH3CH3* → SiH2CH3* + H*, with no saddle by assumption", "values": "as above"}, {"step": "SiH3CH3* → SiH2CH3* + H*", "rev-vdW-DF2": [-0.27, 0.2, 11.6, 11.9, 12.1], "r²SCAN+rVV10": [-0.32, 0.23, 11.3, 11.7, 12.0], "optB88-vdW": [-0.18, 0.23, 11.3, 11.6, 11.9], "RPBE": [-0.16, 0.22, 11.3, 11.7, 12.0], "bonds_at_the_saddle": "Si–H 2.55 Å", "log10_prefactor": 13.7}, {"step": "SiH3CH3* → SiH3CH3(g)", "rev-vdW-DF2": [3.9, 6.0, 7.5], "r²SCAN+rVV10": [1.47, 1.47, 1.2, 3.8, 5.6], "optB88-vdW": [1.11, 1.11, 5.0, 7.0, 8.3], "RPBE": [0.52, 0.52, 11.3, 12.2, 12.7], "log10_prefactor": 16.7}], "acac*": [{"step": "acac* → CH3C(O)CHC(CH2)O* + H*", "values": "as above"}, {"step": "acac* → CH3CCHC(CH3)O* + O*", "rev-vdW-DF2": [-0.05, 0.83, 3.6, 5.1, 6.2], "r²SCAN+rVV10": [-0.11, 0.86, 3.3, 4.8, 5.9], "optB88-vdW": [-0.04, 0.85, 3.4, 4.9, 6.0], "RPBE": [0.26, 1.07, 1.1, 3.0, 4.4], "bonds_at_the_saddle": "C–O 2.10 Å", "log10_prefactor": 12.4}]}, "the_precursor_alone": {"about": "One dose and purge of the precursor on the clean face at 400 °C, in rev-vdW-DF2's simulation.", "gases_given_off_less_taken_up_per_nm2": {"H2(g)": 8.1, "CO(g)": 1.3, "CO2(g)": 1.1, "Co(acac)3(g)": -0.78, "H2O(g)": 0.068, "C2H2(g)": 0.0086}, "left_on_each_nm2": {"C2*": 4.6, "O*": 1.0}, "one_of_its_routes": "CoSi(s) + Co(acac)3(g) → Co2Si(s) + 3 CO2(g) + 21/2 H2(g) + 6 C2*", "steps": [{"step": "Co(acac)3(g) → Co(acac)3*", "values": "as above"}, {"step": "Co(acac)3* → Co(acac)2* + acac*", "values": "as above"}, {"step": "Co(acac)2* → Co(acac)* + acac*", "values": "as above"}, {"step": "Co(acac)* → Co(CH3C(O)CHC(CH2)O)* + H*", "values": "as above"}, {"step": "Co(CH3C(O)CHC(CH2)O)* → Co* + CH3C(O)CHC(CH2)O*", "values": "as above"}, {"step": "acac* → CH3C(O)CHC(CH2)O* + H*", "times": "2", "values": "as above"}, {"step": "CH3C(O)CHC(CH2)O* → CH3CCHC(CH2)O* + O*", "times": "3", "values": "as above"}, {"step": "CH3CCHC(CH2)O* → CH3CCHCCH2* + O*", "times": "3", "values": "as above"}, {"step": "CH3CCHCCH2* → CH3CCHCCH* + H*", "times": "3", "values": "as above"}, {"step": "CH3CCHCCH* → CH2CCHCCH* + H*", "times": "3", "values": "as above"}, {"step": "CH2CCHCCH* → CH2CCHC* + CH*", "times": "3", "values": "as above"}, {"step": "CH2CCHC* → CH2CCC* + H*", "times": "3", "values": "as above"}, {"step": "CH2CCC* → CH2C* + C2*", "times": "3", "values": "as above"}, {"step": "CH2C* → CHC* + H*", "times": "3", "values": "as above"}, {"step": "CHC* → C2* + H*", "times": "3", "values": "as above"}, {"step": "CH* + O* → HCO*", "times": "3", "values": "as above"}, {"step": "HCO* → CO* + H*", "times": "3", "values": "as above"}, {"step": "CO* + O* → CO2*", "times": "3", "values": "as above"}, {"step": "CO2* → CO2(g)", "times": "3", "values": "as above"}, {"step": "2 H* → H2*", "times": "21/2", "values": "as above"}, {"step": "H2* → H2(g)", "times": "21/2", "values": "as above"}, {"step": "Co* → Co(s)", "values": "as above"}, {"step": "2 CoSi(s) → Co2Si(s) + Si*", "reaction_energy_eV": {"rev-vdW-DF2": 0.94, "r²SCAN+rVV10": 0.9, "optB88-vdW": 0.84, "RPBE": 0.96}}, {"step": "Co(s) + Si* → CoSi(s)", "reaction_energy_eV": {"rev-vdW-DF2": -1.09, "r²SCAN+rVV10": -0.94, "optB88-vdW": -1.0, "RPBE": -1.05}}]}, "by_thermodynamics": {"about": "Each reactant's most favourable overall reaction by itself or with the film, whatever its rate, among the calculated solids and this network's gases, by rev-vdW-DF2's free energy at 300 °C.", "Co(acac)3": {"reaction": "7 CoSi(s) + Co(acac)3(g) → 4 Co2Si(s) + 3 SiO2(s) + 39/4 C(s) + 21/4 CH4(g)", "electronic energy, and free energy at 200, 300 and 400 °C with each gas at 1 bar, in eV": {"rev-vdW-DF2": [-14.93, -17.24, -17.64, -18.03], "r²SCAN+rVV10": [-16.03, -18.34, -18.74, -19.12], "optB88-vdW": [-16.03, -18.34, -18.74, -19.13], "RPBE": [-13.02, -15.33, -15.73, -16.12]}, "agreement": "The functionals agree on the sign at 300 °C, where they differ by up to 3.01 eV, or 17% of its mean size."}, "SiH3CH3": {"reaction": "SiH3CH3(g) → SiC(s) + 3 H2(g)", "electronic energy, and free energy at 200, 300 and 400 °C with each gas at 1 bar, in eV": {"rev-vdW-DF2": [-0.01, -1.2, -1.38, -1.57], "r²SCAN+rVV10": [0.08, -1.11, -1.29, -1.48], "optB88-vdW": [0.03, -1.17, -1.35, -1.53], "RPBE": [0.6, -0.59, -0.96]}}}, "decomposition_in_the_gas": {"method": "Single points in Gaussian bases in our DFT code, on PBE0-D3(BJ) structures, for the single steps that a search with the learned potential OrbMol-v2 found likeliest. Saddles have transition-state theory's rates, and bonds that break without one a ceiling, from rejoining at every collision. The rates are for 10 Pa of the vapour in 100 Pa of N2, and are forward ones alone, so less is lost where the products rejoin. Surfaces, chains and routes of several steps aren't counted, and can be far faster. Against 5 measured rates of silanes' and aluminium alkyls' eliminations at high pressure, the rates were off by a mean factor of 18.1 in ωB97M-V, 19.8 in PBE0-D3(BJ) and 86.0 in r²SCAN-D4. As free-energy barriers, in ωB97M-V, 8 differences between them of over 0.2 eV (0.68 on average) were 29% off, and 100% had the right sign. So ωB97M-V missed our pass mark (tenfold, with differences under 50% off and 85% right in sign). No transition metal's rate was checked, nor the slowing at low pressure. These rates aren't in the simulation.", "Co(acac)3": {"fastest_at_400_°C": "Co(acac)3 → Co(acac)2 + acac", "doubts": ["Some of these results are doubtful; see the notes after them."], "log10 of a ceiling on the calculated channels' forward rate per second at 200, 300 and 400 °C": {"ωB97M-V": [3.7, 6.5, 6.8], "PBE0-D3(BJ)": [6.1, 6.8, 6.8], "r²SCAN-D4": [-4.1, 0.7, 4.1], "ωB97M(2)": [-4.9, 0.1, 3.5]}, "notes_on_the_results": {"doubts": ["The fastest channel, Co(acac)3 → Co(acac)2 + acac, needs a change of spin, so its real rate may be lower by many powers of ten."]}}, "SiH3CH3": {"fastest_at_400_°C": "SiH3CH3 → SiHCH3 + H2", "doubts": ["This molecule is one of the check's. At 915 °C and high pressure, ωB97M-V's rate for single molecules is 1.8 times too slow."], "log10 of the calculated channels' forward rate per second at 200, 300 and 400 °C": {"ωB97M-V": [-14.1, -9.2, -5.7], "PBE0-D3(BJ)": [-12.9, -8.2, -4.9], "r²SCAN-D4": [-12.6, -7.9, -4.7], "ωB97M(2)": [-15.1, -10.0, -6.4], "CCSD(T)": [-14.6, -9.5, -6.0]}}}}, "simulated_growth": {"about": "Simulated every 25 °C. Growth is the metal's atoms a nm² in the last cycle, and counts from 0.15. It's unlimited, as in chemical vapour deposition, if it's over 30 or if a dose of the precursor by itself still deposits over a quarter as much after 200 to 1,900 s of it, on the shared steps, which lack any traps or routes that this cycle's add. That deposit may then still be changing, by tenfold or more. What one reactant deposits otherwise is named at about that share, and etching is a net loss of the metal. Such rates assume an endless supply of gas. Self-limited growth needn't be saturated, since the cycle may clear the residues that stop a reactant by itself. A window is where growth is self-limited, the metal's share of the deposit is within 9 at.% of the film's, the precursor doesn't go on depositing with its residues, and no foreign solid is named. One is named only if it's favoured at the end of every dose (in unlimited growth, of the precursor's), among the elements and the incomplete set of compounds, nearly all binary, that were calculated. The face also has to hold over one atom a nm² of each of its foreign elements, even if only in whole ligands, so a solid may be favoured within a window too. Of several, the one that gains most for each of its atoms is named, though another may be more stable. All four functionals put every checked deposition from a halide, a carbonyl or RuO4 too far uphill, by about half of its enthalpy's mean size, so a lack of growth, or etching, may be false even where they agree.", "doubt": "The precursor's carbon has no sink in the model's main runs, so any that stays shuts the face, and limits the growth by assumption. A lack of deposition by the precursor alone, or a window's upper end, is therefore no sign that it's stable. In the other limit, if its carbon can also become graphite with no barrier, which may be too easy, the precursor alone first goes on depositing at 325 °C in rev-vdW-DF2. Only bare C atoms and chains become graphite, so any other fragments can jam the face, and delay that by over 100 K.", "rev-vdW-DF2": {"outcomes": {"50 to 225 °C": "no growth of CoSi, with solid SiO2 favoured", "250 to 300 °C": "no growth of CoSi, with solid SiC favoured", "325 to 450 °C": "no growth of CoSi, with solid C favoured", "475 to 650 °C": "no growth of CoSi, with solid SiC favoured"}, "°C": [100, 150, 200, 250, 300, 350, 400], "Co in a cycle": [0, 0, 0, 0, 0, 0, 0], "Si in a cycle": [0.0062, 0, 0, 0, 0, 0, 0], "Co from the precursor alone, with no sink for its carbon": [0, 0, 0, 0, 0, 0, 0.0052], "Co from the precursor alone, if its residues can form solids, and its carbon graphite, with no barrier": [0, 0, 0, 0, 0.067, 0.39, 1.7], "C left in broken ligands by its first dose": [12, 11, 10, 9.9, 10, 8.9, 9.2], "at_400_°C_where_the_cycles_give_no_growth": {"left_on_each_nm2": {"Si*": 15, "C2*": 6.5}, "most_limiting_step": "Co(acac)3* → Co(acac)2* + acac*, in the dose and purge of Co(acac)3. Its barrier on the bare face is 0.87 eV. Made ten times faster both ways, it raises the growth a few cycles later from 3.6e-07 to 2e-06, the most of 31 tried that pile up no residue. Over the last 20 of 200 more cycles the mean growth is 2e-06 with that haste, and 3.6e-07 without."}}, "r²SCAN+rVV10": {"outcomes": {"50 to 300 °C": "no growth of CoSi, with solid SiO2 favoured", "325 to 650 °C": "no growth of CoSi, with solid SiC favoured"}, "°C": [100, 150, 200, 250, 300, 350, 400], "Co in a cycle": [0, 0, 0, 0, 0, 0, 0], "Si in a cycle": [0, 0.0059, 0, 0, 0, 0, 0], "Co from the precursor alone, with no sink for its carbon": [0, 0, 0, 0, 0, 0, 0], "Co from the precursor alone, if its residues can form solids, and its carbon graphite, with no barrier": [0, 0, 0, 0, 0, 0.032, 0.021], "C left in broken ligands by its first dose": [12, 13, 13, 12, 10, 8.6], "at_400_°C_where_the_cycles_give_no_growth": {"left_on_each_nm2": {"Si*": 15, "C2*": 6.8}}}, "optB88-vdW": {"outcomes": {"50 to 275 °C": "no growth of CoSi, with solid SiO2 favoured", "300 °C": "no growth of CoSi, with solid C favoured", "325 °C": "no growth of CoSi, with solid SiC favoured", "350 to 450 °C": "no growth of CoSi, with solid C favoured", "475 to 650 °C": "no growth of CoSi, with solid SiC favoured"}, "°C": [100, 150, 200, 250, 300, 350, 400], "Co in a cycle": [0, 0, 0, 0, 0, 0, 0], "Si in a cycle": [0, 0, 0, 0, 0, 0, 0.0069], "Co from the precursor alone, with no sink for its carbon": [0.0091, 0, 0, 0, 0, 0, 0.023], "Co from the precursor alone, if its residues can form solids, and its carbon graphite, with no barrier": [0.0091, 0, 0, 0, 0.03, 0.011, 0], "C left in broken ligands by its first dose": [13, 13, 14, 13, 11, 8.6, 8.5], "at_400_°C_where_the_cycles_give_no_growth": {"left_on_each_nm2": {"Si*": 14, "C2*": 5.2}, "most_limiting_step": "C2H2* → C2H2(g), in the dose and purge of Co(acac)3. Its barrier on the bare face is 1.93 eV. Made ten times faster both ways, it raises the growth a few cycles later from 0.0034 to 0.31, the most of 31 tried that pile up no residue. Over the last 20 of 200 more cycles the mean growth is 0.27 with that haste, and 0.0034 without."}}, "RPBE": {"outcomes": {"50 to 575 °C": "no growth of CoSi", "600 °C": "no growth of CoSi, with solid C favoured", "625 to 650 °C": "no growth of CoSi, with solid SiC favoured"}, "°C": [100, 150, 200, 250, 300, 350, 400], "Co in a cycle": [0, 0, 0, 0, 0, 0, 0], "Si in a cycle": [0, 0, 0, 0, 0, 0, 0], "Co from the precursor alone, with no sink for its carbon": [0, 0, 0, 0, 0, 0, 0], "Co from the precursor alone, if its residues can form solids, and its carbon graphite, with no barrier": [0, 0, 0, 0, 0, 0, 0], "C left in broken ligands by its first dose": [0, 0, 0, 0, 0, 0, 0], "at_400_°C_where_the_cycles_give_no_growth": {"left_on_each_nm2": {"Si*": 14, "C2*": 0.19}}}, "rev-vdW-DF2, if every adsorbate crowds every other": {"50 to 100 °C": "no growth of CoSi, with solid SiO2 favoured", "125 to 650 °C": "no growth of CoSi"}}, "one_simulated_cycle": {"about": "Cycle 100 of rev-vdW-DF2's simulation at 400 °C, on each nm². Only the largest amounts are given.", "doses": [{"dose": "Co(acac)3", "gases_given_off_less_taken_up": {}, "left_after_its_purge": {"Si*": 15, "C2*": 6.5}, "change_in_solids": {}}, {"dose": "SiH3CH3", "gases_given_off_less_taken_up": {}, "left_after_its_purge": {"Si*": 15, "C2*": 6.5}, "change_in_solids": {}}]}, "simulated_window_up_to_400_°C": {"rev-vdW-DF2": "none", "r²SCAN+rVV10": "none", "optB88-vdW": "none", "RPBE": "none", "agreement": "No functional has one.", "rev-vdW-DF2, if every adsorbate crowds every other": "none"}}